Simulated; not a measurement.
{"formula": "Cu2ZnGeTe4", "space_group": "I-42m", "property": "surface energy and work function", "of": {"face": "(1 1 2)", "terminations": ["Cu2ZnGe, with 2 Te at 0.81 Å beneath it as cut", "2 Te, with 2 Te at 0.11 Å and Cu2ZnGe at 0.92 Å beneath it as cut"]}, "method": {"name": "r²SCAN+rVV10 on a slab", "program": "dft", "known_error": "In our r²SCAN tests, work functions were 0.2 eV too low on average and up to 0.7 (37 faces of 16 crystals), and five elements' mean surface energies within 21% of measurement; compounds' are untested."}, "notes": ["The surface stress is rough: in our test on one face of a metal, it went from 0.8 to 1.9 N/m with the mesh and the thickness.", "The cut breaks 3.2 Cu–Te (2.54 Å), 1.6 Ge–Te (2.63 Å) and 1.6 Zn–Te (2.65 Å) bonds per nm², for the two new faces together.", "The slab's two sides differ, so its energy and stress are their means, and any pair of numbers is in the order of the terminations.", "The slab is bare and stoichiometric. A learned potential (PET-OMat) chose its cut and starting positions, from which r²SCAN+rVV10 relaxed it, with its middle held. A reconstruction may have been missed, and no other thickness was tried.", "The values leave out spin–orbit coupling.", "The remaining notes are on the crystal's structure and ground state.", "r²SCAN+rVV10 puts Cu's and Ag's filled d levels too high, so such a compound's gap is typically 0.6 to 1.1 eV too narrow, and can close."], "values": {"mean_surface_energy_J_per_m2": 0.52, "work_function_eV": [4.46, 5.68], "mean_tensile_surface_stress_averaged_over_directions_N_per_m": 0.5, "outer_atoms_move_out_from_slab_middle_A": [{"Ge": 0.54, "Cu": -0.54, "Zn": -0.6}, {"Te": 0.08}]}, "structure": {"cell": {"a": 5.994, "c": 11.917}, "sites": [["Cu", "4d", 0, 0.5, 0.25], ["Zn", "2a", 0, 0, 0], ["Ge", "2b", 0, 0, 0.5], ["Te", "8i", 0.2487, 0.2487, 0.3674]], "relaxed_in": "r²SCAN+rVV10", "starting_structure": "a calculated one from the Materials Project", "slab": {"atoms": 24, "thickness_A": 10.4, "surface_cell": {"a": 7.31, "b": 8.48, "gamma": 90.0}}}, "ground_state": {"method": "r²SCAN+rVV10", "program": "dft", "energy_above_hull_meV_per_atom": 14, "magnetic_order": "none"}, "run_times": {"this_property": ["The learned potential PET-OMat, first guess at the structure, which DFT may not use (8 atoms): 9 s on 4 vCPUs (AMD EPYC).", "The learned potential PET-OMat, screening and relaxations of candidate slabs, 3 runs (at most 112 atoms): from 40 s (1 face) to 4.0 min (13 faces) on 16 vCPUs (AMD EPYC), summing to 5.4 min.", "r²SCAN+rVV10 relaxation in a fixed cell, 3 runs (24 atoms, cell with vacuum, 6 steps): from 47 s (49 k-points) to 75 s (25 k-points) on 16 vCPUs, summing to 3.1 min.", "r²SCAN+rVV10 single point, 6 runs: from 20 s (8 atoms, 1,024 k-points) to 69 s (24 atoms, 56 k-points, cell with vacuum) on 16 vCPUs (AMD EPYC), summing to 4.8 min.", "r²SCAN+rVV10 single point with band energies (24 atoms, 100 k-points, bands at 28 k-points, cell with vacuum): 89 s on 16 vCPUs (Intel Xeon).", "Together these used 4.0 vCPU-hours.", "These runs were for 3 cuts of its faces together."]}}